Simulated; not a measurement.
{"formula": "Sr3TeO6", "space_group": "R-3", "property": "Bader charges", "method": {"name": "r²SCAN, with Bader's analysis of the density", "program": "our DFT code", "known_error": "In our tests on over 100 crystals, our DFT code's and VASP's mean charges of an element differed by 0.01 e in the median, and by about 0.3 e at most, in perchlorates, where our DFT code's match a calculation with all the electrons."}, "notes": ["A Bader charge is not an oxidation state: in a salt it's usually smaller, and in an alloy it also counts how the atoms share the space.", "Our own script averages the atoms' charges, and gives any maximum of the density on a bond between two like atoms of a non-metal or metalloid to those atoms.", "The values leave out spin–orbit coupling.", "The remaining notes are on the crystal's structure and ground state.", "The gap in r²SCAN is typically 20 to 30% too narrow, by our tests."], "caution": "The crystal's structure or ground state is in some doubt; see the notes after the results.", "values": {"mean_charges_e": {"Sr": 1.62, "Te": 3.42, "O": -1.38}, "mean_basin_volumes_Å3": {"Sr": 17.0, "Te": 8.4, "O": 15.1}}, "structure": {"cell": {"a": 6.047, "c": 14.208}, "sites": [["Sr", "3a", 0, 0, 0], ["Sr", "6c", 0, 0, 0.2613], ["Te", "3b", 0, 0, 0.5], ["O", "18f", 0.0506, 0.4372, 0.2457]], "relaxed_in": "r²SCAN", "starting_structure": "a calculated one from the Materials Project"}, "ground_state": {"method": "r²SCAN", "program": "our DFT code", "energy_above_hull_meV_per_atom": 20, "magnetic_order": "none"}, "notes_on_the_results": {"notes": ["The remaining notes are on the crystal's structure and ground state.", "The crystal's relaxation began in space group R3 with 10 atoms in the primitive cell, and ended within 0.03 Å of the higher symmetry of space group R-3.", "The crystal lies 20 meV per atom above another structure of this formula, a measured one (COD 8104520) in space group P-1."]}, "run_times": {"this_property": ["Our DFT code, r²SCAN single point with Bader charges (10 atoms, 7×7×7 k-mesh): 18 s on 4 vCPUs (Intel Xeon)."]}}